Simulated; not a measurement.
{"formula": "GdSi", "space_group": "Pnma", "property": "formation and cohesive energy", "units": {"formation energy": "eV per atom", "cohesive energy": "eV per atom"}, "notes": ["The measured volume is a single paper's, mostly at room temperature, and other papers' can differ from it by 1 or 2%.", "These energies are for 0 K, without zero-point motion, and without spin–orbit coupling unless their method names it.", "The starting structure is a measured one from the Crystallography Open Database, with 8 atoms in the primitive cell.", "Each ground state has the lowest of a few collinear magnetic orders, which needn't be the real crystal's.", "A method without structure_from relaxed the crystal itself. Its time sums all of its runs on this crystal, with any search of magnetic orders. A method with structure_from starts from that ground state, whose runs its time leaves out, and so does one with relaxed_again_from, which then relaxes the crystal by its own method. Runs on elements and free atoms, which many crystals share, are mostly left out too. Machines differ, so like runs' times can differ severalfold. K-points are counted before symmetry."], "calculated": {"learned potentials": [{"method": "MACE-MPA-0 (a learned potential that was trained on PBE), at its own relaxed structure and not DFT's", "program": "UPET 0.3.1; MACE 0.3.16; ASE 3.30", "values": {"formation energy": -0.813}, "vCPU_hours": 0.3, "longest_run": "The learned potentials MACE-MPA-0, PET-OMat and PET-OMATPES, relaxation in each (36 atoms): 32 s on 4 vCPUs (Intel Xeon)", "time_is_shared_with": ["PET-OMATPES", "PET-OMat"]}, {"method": "PET-OMat (a learned potential that was trained on PBE), at its own relaxed structure and not DFT's", "program": "UPET 0.3.1; MACE 0.3.16; ASE 3.30", "values": {"formation energy": -0.791}, "vCPU_hours": 0.3, "longest_run": "The learned potentials MACE-MPA-0, PET-OMat and PET-OMATPES, relaxation in each (36 atoms): 32 s on 4 vCPUs (Intel Xeon)", "time_is_shared_with": ["PET-OMATPES", "MACE-MPA-0"]}, {"method": "PET-OMATPES (a learned potential that was trained on r²SCAN), at its own relaxed structure and not DFT's", "program": "UPET 0.3.1; MACE 0.3.16; ASE 3.30", "values": {"formation energy": -0.855}, "vCPU_hours": 0.3, "longest_run": "The learned potentials MACE-MPA-0, PET-OMat and PET-OMATPES, relaxation in each (36 atoms): 32 s on 4 vCPUs (Intel Xeon)", "time_is_shared_with": ["PET-OMat", "MACE-MPA-0"]}], "the local density approximation": [{"method": "LDA", "program": "our DFT code", "notes": ["Its PAW files were made for PBE, and in tests two programs' LDA formation energies typically differed by 0.01 eV per atom, and by 0.02 in oxides."], "values": {"formation energy": -0.864}, "volume_above_measured_percent": -5.0, "magnetic_order": "antiferromagnetic, undecided", "vCPU_hours": 1.0, "longest_run": "Our DFT code, LDA single point (8 atoms, 560 k-points, spin-polarised): 34 s on 4 vCPUs (Intel Xeon)", "notes_on_the_results": {"notes": ["Its formation energy is from hcp Gd (space group P6_3/mmc, antiferromagnetic in LDA, unlike the real metal) and Si (space group Fd-3m)."]}}], "GGAs": [{"method": "AM05", "program": "VASP 6.6.1", "values": {"formation energy": -0.877}, "volume_above_measured_percent": -2.5, "magnetic_order": "antiferromagnetic, undecided", "notes_on_the_results": {"notes": ["Its formation energy is from hcp Gd (space group P6_3/mmc, antiferromagnetic in AM05, unlike the real metal) and Si (space group Fd-3m)."]}}, {"method": "BLYP", "program": "our DFT code", "values": {"formation energy": -0.662}, "volume_above_measured_percent": 5.9, "magnetic_order": "antiferromagnetic", "vCPU_hours": 1.5, "longest_run": "Our DFT code, BLYP single point with band energies (16 atoms, 250 k-points, bands at 192 k-points, spin-polarised): 94 s on 16 vCPUs (Intel Xeon)", "notes_on_the_results": {"notes": ["Its formation energy is from hcp Gd (space group P6_3/mmc, antiferromagnetic in BLYP, unlike the real metal) and Si (space group Fd-3m)."]}}, {"method": "PBE", "program": "VASP 6.6.1", "values": {"formation energy": -0.808}, "volume_above_measured_percent": 1.2, "magnetic_order": "antiferromagnetic", "notes_on_the_results": {"notes": ["Its formation energy is from hcp Gd (space group P6_3/mmc, antiferromagnetic in PBE, unlike the real metal) and Si (space group Fd-3m)."]}}, {"method": "PBE", "program": "our DFT code", "values": {"formation energy": -0.81}, "volume_above_measured_percent": 1.0, "magnetic_order": "antiferromagnetic", "vCPU_hours": 1.5, "longest_run": "Our DFT code, PBE single point with band energies (16 atoms, 250 k-points, bands at 192 k-points, spin-polarised): 77 s on 16 vCPUs (Intel Xeon)", "notes_on_the_results": {"notes": ["Its formation energy is from hcp Gd (space group P6_3/mmc, antiferromagnetic in PBE, unlike the real metal) and Si (space group Fd-3m)."]}}, {"method": "PBEsol", "program": "our DFT code", "values": {"formation energy": -0.871}, "volume_above_measured_percent": -2.6, "magnetic_order": "antiferromagnetic", "vCPU_hours": 0.87, "longest_run": "Our DFT code, PBEsol single point (8 atoms, 560 k-points, spin-polarised): 35 s on 4 vCPUs (Intel Xeon)", "notes_on_the_results": {"notes": ["Its formation energy is from hcp Gd (space group P6_3/mmc, antiferromagnetic in PBEsol, unlike the real metal) and Si (space group Fd-3m)."]}}, {"method": "PBEsol", "program": "VASP 6.6.1", "values": {"formation energy": -0.872}, "volume_above_measured_percent": -2.4, "magnetic_order": "antiferromagnetic, undecided", "notes_on_the_results": {"notes": ["Its formation energy is from hcp Gd (space group P6_3/mmc, antiferromagnetic in PBEsol, unlike the real metal) and Si (space group Fd-3m)."]}}, {"method": "revPBE", "program": "our DFT code", "values": {"formation energy": -0.789}, "volume_above_measured_percent": 2.8, "magnetic_order": "antiferromagnetic", "vCPU_hours": 1.3, "longest_run": "Our DFT code, revPBE single point (16 atoms, 250 k-points, spin-polarised): 67 s on 16 vCPUs (Intel Xeon)"}, {"method": "RPBE", "program": "our DFT code", "values": {"formation energy": -0.779}, "volume_above_measured_percent": 3.5, "magnetic_order": "antiferromagnetic", "vCPU_hours": 1.3, "longest_run": "Our DFT code, RPBE single point (16 atoms, 250 k-points, spin-polarised): 61 s on 16 vCPUs (Intel Xeon)"}], "GGAs with dispersion forces": [{"method": "BEEF-vdW", "program": "VASP 6.6.1", "values": {"formation energy": -0.772}, "volume_above_measured_percent": 1.6, "magnetic_order": "antiferromagnetic", "notes_on_the_results": {"notes": ["Its formation energy is from hcp Gd (space group P6_3/mmc, antiferromagnetic in BEEF-vdW, unlike the real metal) and Si (space group Fd-3m)."]}}, {"method": "optB86b-vdW", "program": "VASP 6.6.1", "values": {"formation energy": -0.833}, "volume_above_measured_percent": -0.4, "magnetic_order": "antiferromagnetic", "notes_on_the_results": {"notes": ["Its formation energy is from hcp Gd (space group P6_3/mmc, antiferromagnetic in optB86b-vdW, unlike the real metal) and Si (space group Fd-3m)."]}}, {"method": "optB88-vdW", "program": "VASP 6.6.1", "values": {"formation energy": -0.781}, "volume_above_measured_percent": 1.2, "magnetic_order": "antiferromagnetic", "notes_on_the_results": {"notes": ["Its formation energy is from hcp Gd (space group P6_3/mmc, antiferromagnetic in optB88-vdW, unlike the real metal) and Si (space group Fd-3m)."]}}, {"method": "PBE+D3", "program": "our DFT code", "values": {"formation energy": -0.882}, "volume_above_measured_percent": -2.9, "magnetic_order": "antiferromagnetic", "vCPU_hours": 0.94, "longest_run": "Our DFT code, PBE+D3 single point with band energies (16 atoms, 280 k-points, bands at 172 k-points, spin-polarised): 48 s on 16 vCPUs (Intel Xeon)", "notes_on_the_results": {"notes": ["Its formation energy is from hcp Gd (space group P6_3/mmc, antiferromagnetic in PBE+D3, unlike the real metal) and Si (space group Fd-3m)."]}}, {"method": "rev-vdW-DF2", "program": "VASP 6.6.1", "values": {"formation energy": -0.82}, "volume_above_measured_percent": -0.2, "magnetic_order": "antiferromagnetic", "notes_on_the_results": {"notes": ["Its formation energy is from hcp Gd (space group P6_3/mmc, antiferromagnetic in rev-vdW-DF2, unlike the real metal) and Si (space group Fd-3m)."]}}, {"method": "revPBE+D3", "program": "our DFT code", "values": {"formation energy": -0.925}, "volume_above_measured_percent": -4.5, "magnetic_order": "antiferromagnetic", "vCPU_hours": 1.2, "longest_run": "Our DFT code, revPBE+D3 single point with band energies (16 atoms, 280 k-points, bands at 172 k-points, spin-polarised): 67 s on 16 vCPUs (Intel Xeon)", "notes_on_the_results": {"notes": ["Its formation energy is from hcp Gd (space group P6_3/mmc, antiferromagnetic in revPBE+D3, unlike the real metal) and Si (space group Fd-3m)."]}}, {"method": "rVV10", "program": "VASP 6.6.1", "values": {"formation energy": -0.725}, "volume_above_measured_percent": 1.9, "magnetic_order": "antiferromagnetic", "notes_on_the_results": {"notes": ["Its formation energy is from hcp Gd (space group P6_3/mmc, antiferromagnetic in rVV10, unlike the real metal) and Si (space group Fd-3m)."]}}, {"method": "vdW-DF-cx", "program": "VASP 6.6.1", "values": {"formation energy": -0.864}, "volume_above_measured_percent": -1.4, "magnetic_order": "antiferromagnetic", "notes_on_the_results": {"notes": ["Its formation energy is from hcp Gd (space group P6_3/mmc, antiferromagnetic in vdW-DF-cx, unlike the real metal) and Si (space group Fd-3m)."]}}, {"method": "vdW-DF2", "program": "VASP 6.6.1", "values": {"formation energy": -0.591}, "volume_above_measured_percent": 8.0, "magnetic_order": "antiferromagnetic", "notes_on_the_results": {"notes": ["Its formation energy is from hcp Gd (space group P6_3/mmc, antiferromagnetic in vdW-DF2, unlike the real metal) and Si (space group Fd-3m)."]}}, {"method": "vdW-DF3-opt2", "program": "VASP 6.6.1", "values": {"formation energy": -0.825}, "volume_above_measured_percent": -0.5, "magnetic_order": "antiferromagnetic", "notes_on_the_results": {"notes": ["Its formation energy is from hcp Gd (space group P6_3/mmc, antiferromagnetic in vdW-DF3-opt2, unlike the real metal) and Si (space group Fd-3m)."]}}, {"method": "BEEF-vdW, with its ensemble's spread", "program": "VASP 6.6.1", "relaxed_again_from": "r²SCAN", "magnetic_order_of_its_ground_state": "antiferromagnetic, undecided", "uncertainty_of_the_calculation": {"formation energy": 0.13}, "values": {"formation energy": -0.771}}], "meta-GGAs": [{"method": "LAK", "program": "VASP 6.6.1", "values": {"formation energy": -0.714}, "volume_above_measured_percent": 3.0, "magnetic_order": "antiferromagnetic"}, {"method": "r²SCAN", "program": "our DFT code", "values": {"formation energy": -0.838, "cohesive energy": 5.18}, "volume_above_measured_percent": 0.8, "magnetic_order": "antiferromagnetic, undecided", "vCPU_hours": 1.5, "longest_run": "Our DFT code, r²SCAN single point with band energies (16 atoms, 320 k-points, bands at 187 k-points, spin-polarised): 42 s on 16 vCPUs (AMD EPYC)"}, {"method": "r²SCAN", "program": "VASP 6.6.1", "values": {"formation energy": -0.836, "cohesive energy": 5.18}, "volume_above_measured_percent": 0.6, "magnetic_order": "ferromagnetic, undecided"}, {"method": "r²SCAN", "program": "ABINIT 10.8.3", "values": {"formation energy": -0.822}, "volume_above_measured_percent": 1.1, "magnetic_order": "ferromagnetic, undecided"}, {"method": "r²SCAN+D3", "program": "our DFT code", "values": {"formation energy": -0.876}, "volume_above_measured_percent": -1.0, "magnetic_order": "antiferromagnetic, undecided", "vCPU_hours": 2.5, "longest_run": "Our DFT code, r²SCAN+D3 single point with band energies (16 atoms, 320 k-points, bands at 187 k-points, spin-polarised): 2.4 min on 16 vCPUs (Intel Xeon)"}, {"method": "r²SCAN+D4", "program": "our DFT code", "values": {"formation energy": -0.859}, "volume_above_measured_percent": -0.2, "magnetic_order": "antiferromagnetic, undecided", "vCPU_hours": 1.9, "longest_run": "Our DFT code, r²SCAN+D4 single point with band energies (16 atoms, 320 k-points, bands at 187 k-points, spin-polarised): 75 s on 16 vCPUs (Intel Xeon)"}, {"method": "r²SCAN+rVV10", "program": "our DFT code", "values": {"formation energy": -0.864, "cohesive energy": 5.42}, "volume_above_measured_percent": -0.2, "magnetic_order": "antiferromagnetic, undecided", "vCPU_hours": 2.4, "longest_run": "Our DFT code, r²SCAN+rVV10 single point (16 atoms, 320 k-points, spin-polarised): 1.7 min on 16 vCPUs (AMD EPYC)"}], "hybrid functionals": [{"method": "B3LYP", "program": "our DFT code", "values": {"formation energy": -0.709}, "volume_above_measured_percent": 3.9, "magnetic_order": "antiferromagnetic, undecided", "vCPU_hours": 41, "longest_run": "Our DFT code, B3LYP relaxation (16 atoms, 63 k-points, spin-polarised, 6 steps): 48 min on 32 vCPUs (Intel Xeon)"}, {"method": "HSE06", "program": "our DFT code", "values": {"formation energy": -0.837}, "volume_above_measured_percent": 0.7, "magnetic_order": "ferromagnetic, undecided", "vCPU_hours": 26, "longest_run": "Our DFT code, HSE06 relaxation (16 atoms, 63 k-points, spin-polarised, 5 steps): 29 min on 32 vCPUs (Intel Xeon)"}, {"method": "HSE06+D3", "program": "our DFT code", "values": {"formation energy": -0.958}, "volume_above_measured_percent": -4.5, "magnetic_order": "antiferromagnetic, undecided", "vCPU_hours": 34, "longest_run": "Our DFT code, HSE06+D3 relaxation (16 atoms, 63 k-points, spin-polarised, 6 steps): 75 min on 16 vCPUs (Intel Xeon)"}, {"method": "HSEsol", "program": "our DFT code", "values": {"formation energy": -0.886}, "volume_above_measured_percent": -1.7, "magnetic_order": "ferromagnetic, undecided", "vCPU_hours": 20, "longest_run": "Our DFT code, HSEsol relaxation (16 atoms, 63 k-points, spin-polarised, 5 steps): 17 min on 32 vCPUs (AMD EPYC)"}, {"method": "PBE0", "program": "our DFT code", "values": {"formation energy": -0.834}, "volume_above_measured_percent": 0.5, "magnetic_order": "antiferromagnetic, undecided", "vCPU_hours": 36, "longest_run": "Our DFT code, PBE0 relaxation (8 atoms, 126 k-points, spin-polarised, 6 steps): 32 min on 16 vCPUs (Intel Xeon)"}, {"method": "r²SCAN0", "program": "our DFT code", "values": {"formation energy": -0.84}, "volume_above_measured_percent": 0.7, "magnetic_order": "ferromagnetic, undecided", "vCPU_hours": 31, "longest_run": "Our DFT code, r²SCAN0 relaxation (8 atoms, 126 k-points, spin-polarised, 5 steps): 25 min on 16 vCPUs (Intel Xeon)", "notes_on_the_results": {"notes": ["Its formation energy is from hcp Gd (space group P6_3/mmc, antiferromagnetic in the lowest state that our search found in r²SCAN0, unlike the real metal) and Si (space group Fd-3m)."]}}, {"method": "r²SCANh", "program": "our DFT code", "values": {"formation energy": -0.838}, "volume_above_measured_percent": 0.9, "magnetic_order": "antiferromagnetic, undecided", "vCPU_hours": 39, "longest_run": "Our DFT code, r²SCANh relaxation (16 atoms, 63 k-points, spin-polarised, 5 steps): 41 min on 32 vCPUs (Intel Xeon)"}]}, "without_a_value": [{"methods": ["SCAN in VASP"], "why": "Our set-up doesn't run it."}, {"methods": ["revTPSS in VASP"], "why": "Our set-up doesn't run it."}, {"methods": ["MS2 in VASP"], "why": "Our set-up doesn't run it."}, {"methods": ["r²SCAN-L in VASP"], "why": "Our set-up doesn't run it."}, {"methods": ["OFR2 in VASP"], "why": "Our set-up doesn't run it."}, {"methods": ["AFQMC on cohesion, on r²SCAN in our DFT code"], "why": "Our set-up doesn't run it: AFQMC isn't set up for Gd, for want of an atomic dataset with which its Hartree–Fock and RPA parts are known to be sound."}, {"methods": ["diffusion Monte Carlo on cohesion, on r²SCAN in our DFT code"], "why": "Our set-up doesn't run it: This tool has no energy for a free atom of Gd."}, {"methods": ["the RPA on formation and cohesion, on r²SCAN in our DFT code"], "why": "Our set-up doesn't run it: For the magnetic cell of this crystal, with 16 atoms in 357 Å³, one of the RPA's runs could outlast the 20 hours on 32 vCPUs that a run is given here. The time also goes by a cell's electrons and its symmetry, and is longer for a metal, a magnet or a narrow gap, which take a finer k-mesh here. That goes by its ground state in r²SCAN, and not by the real crystal."}]}